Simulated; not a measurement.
{"formula": "Y2TiSnO7", "space_group": "Imma", "property": "Seebeck coefficient against doping and temperature", "of": {"carriers": "holes"}, "method": {"name": "Boltzmann equation at a constant relaxation time, on r²SCAN's bands with spin–orbit coupling", "program": "The DFT code and BoltzTraP2 26.3.1", "known_error": "In our only tests with gaps over 1 eV in r²SCAN, on three oxides and TiCoSb, whose gaps reach 2.2 eV, it fell short of all 14 measured coefficients, typically by a third."}, "notes": ["BoltzTraP2 interpolated the bands from 129 k-points that symmetry leaves distinct, and misses further points near the edges by about 4 meV.", "Each mass is that of one parabolic band with as many holes and the same conductivity or Seebeck coefficient.", "The values without an axis are for grains of all orientations side by side.", "While one sign of carrier conducts, the coefficient depends on how the relaxation time changes with energy, and not on its length. The second set of values has scattering in proportion to the density of states, which in doped crystals missed measurements by more, nearly always falling short, and sometimes had the wrong sign.", "Doping only moves the Fermi level in the static crystal's bands, which is crude at 10²¹ per cm³. Phonon drag and polarons are left out, and whether the crystal can be so doped or so heated isn't calculated.", "The remaining notes are on the crystal's structure and ground state.", "In a wide-gap oxide of Ti, V, Nb, Ta, Mo or W, the gap in r²SCAN is typically 0 to 15% below the measured edge of absorption, by our tests."], "caution": "Some of these results are doubtful; see the notes after them.", "values": {"net_doping_per_cm3": [1e+18, 1e+19, 1e+20, 1e+21], "seebeck_coefficient_microvolt_per_K": {"300 K": [576, 385, 234, 133], "600 K": [769, 571, 378, 204], "900 K": [831, 633, 435, 244]}, "seebeck_coefficient_with_scattering_by_density_of_states_microvolt_per_K": {"300 K": [421, 227, 66, 7], "600 K": [597, 399, 209, 67], "900 K": [695, 497, 302, 130]}, "seebeck_coefficient_by_axis_microvolt_per_K": {"a": {"300 K": [595, 403, 237, 114], "600 K": [759, 561, 366, 190], "900 K": [822, 624, 427, 236]}, "b": {"300 K": [587, 396, 247, 145], "600 K": [778, 580, 386, 208], "900 K": [832, 634, 436, 243]}, "c": {"300 K": [551, 360, 218, 135], "600 K": [767, 569, 377, 209], "900 K": [836, 638, 440, 250]}}, "conductivity_over_relaxation_time_1e18_per_ohm_m_s": {"300 K": [0.022, 0.21, 1.8, 13], "600 K": [0.012, 0.12, 1.2, 10], "900 K": [0.0088, 0.088, 0.87, 8.1]}, "conductivity_over_relaxation_time_by_axis_1e18_per_ohm_m_s": {"a": {"300 K": [0.018, 0.18, 1.6, 11], "600 K": [0.01, 0.099, 0.97, 8.1], "900 K": [0.0069, 0.069, 0.69, 6.2]}, "b": {"300 K": [0.023, 0.23, 2.0, 16], "600 K": [0.014, 0.14, 1.4, 13], "900 K": [0.011, 0.11, 1.1, 9.9]}, "c": {"300 K": [0.024, 0.23, 1.8, 12], "600 K": [0.012, 0.12, 1.1, 9.8], "900 K": [0.0087, 0.087, 0.86, 8.0]}}, "fermi_level_below_the_valence_band_top_eV": {"300 K": [-0.09, -0.03, 0.04, 0.12], "600 K": [-0.3, -0.18, -0.06, 0.08], "900 K": [-0.53, -0.35, -0.17, 0.01]}, "conductivity_mass_in_electron_masses": {"300 K": [1.3, 1.3, 1.5, 2.1], "600 K": [2.3, 2.3, 2.4, 2.8], "900 K": [3.2, 3.2, 3.2, 3.5]}, "seebeck_mass_in_electron_masses": {"300 K": [1.9, 2.0, 2.8, 5.2], "600 K": [4.2, 4.2, 4.4, 5.0], "900 K": [4.5, 4.6, 4.6, 4.6]}, "highest_power_factor_over_relaxation_time_1e10_W_per_m_K2_s": {"300 K": 24, "600 K": 42, "900 K": 48}, "doping_at_that_power_factor_per_cm3": {"300 K": 1e+21, "600 K": 1e+21, "900 K": 1e+21}, "seebeck_coefficient_at_that_power_factor_microvolt_per_K": {"300 K": 133, "600 K": 204, "900 K": 244}, "gap_of_these_bands_eV": 3.39}, "structure": {"cell": {"a": 7.226, "b": 7.263, "c": 10.255}, "sites": [["Y", "4a", 0, 0, 0], ["Y", "4c", 0.25, 0.25, 0.25], ["Ti", "4b", 0, 0, 0.5], ["Sn", "4d", 0.25, 0.25, 0.75], ["O", "4e", 0, 0.25, 0.1265], ["O", "4e", 0, 0.25, 0.4303], ["O", "4e", 0, 0.25, 0.8435], ["O", "16j", 0.2039, 0.0354, 0.6246]], "relaxed_in": "r²SCAN", "starting_structure": "a calculated one from the Materials Project"}, "ground_state": {"method": "r²SCAN", "program": "dft", "energy_above_hull_meV_per_atom": 10, "magnetic_order": "none"}, "notes_on_the_results": {"notes": ["The bands have a gap of 3.39 eV, against a gap of 3.39 eV without spin–orbit coupling.", "Within 0.3 eV of their top, the valence bands have maxima at the zone-boundary point k = (0, 0, 1) (one valley), at a point near k = (0, 0, 0.83) (2 valleys, 0.07 eV lower), at the zone-boundary point k = (0.5, 0.5, 0.5) (2 valleys, 0.16 eV lower), at the zone-boundary point k = (0, 0, 1) (one valley, shared by 2 bands, 0.20 eV lower) and further off at other points. Here k is in the reciprocal axes of the conventional cell. Valleys with a barrier of under 15 meV between them count as one.", "The highest power factor is sought among the dopings of 10¹⁷ to 10²¹ per cm³ that give the coefficient the carriers' own sign, and leave the Fermi level within 0.5 eV of the gap. At 300, 600 and 900 K it is still rising at one of those limits."]}, "run_times": {"this_property": ["r²SCAN+SOC single point with band energies, 3 runs (22 atoms, 48 k-points): from 18 s (bands at 27 k-points) to 39 s (bands at 114 k-points) on 16 vCPUs (AMD EPYC), summing to 78 s.", "BoltzTraP2, band interpolation and Boltzmann transport (22 atoms, 17 bands, 129 irreducible k-points): 7 s on 4 vCPUs (AMD EPYC).", "BoltzTraP2, band interpolation and search for valleys (22 atoms, 17 bands, 129 irreducible k-points): 3 s on 4 vCPUs (AMD EPYC).", "Together these used 21 vCPU-minutes."]}}